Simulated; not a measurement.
{"formula": "Rb3Ag2MnBr8", "space_group": "P-3m1", "property": "band gap", "method": {"name": "HSE06, without phonons or spin–orbit coupling", "program": "dft", "known_error": "In our tests HSE06 and r²SCAN disagreed on which magnets are half-metals, as on Co₂MnSi and Co₂FeSi, and we have no test of one spin's gap against measurement."}, "notes": ["HSE06 exaggerates a metal's splitting of the spins, and can make a half-metal of one that really has no such gap, or no moments.", "The calculation keeps the crystal's symmetry, so it could miss a gap that needs orbitals or charges to order, or atoms to pair.", "The remaining notes are on the crystal's structure and ground state.", "r²SCAN+U+rVV10 can choose the wrong magnetic order, or give one to a crystal that really has none."], "caution": "The crystal's structure or ground state is in some doubt; see the notes after the results.", "structure": {"cell": {"a": 7.325, "c": 9.997}, "sites": [["Rb", "1a", 0, 0, 0], ["Rb", "2d", "1/3", "2/3", 0.3886], ["Ag", "2d", "1/3", "2/3", 0.8177], ["Mn", "1b", 0, 0, 0.5], ["Br", "2d", "1/3", "2/3", 0.0668], ["Br", "6i", 0.1618, 0.8382, 0.6598]], "relaxed_in": "r²SCAN+U+rVV10 (U = 1.7 eV on Mn)", "starting_structure": "a calculated one from the Alexandria database"}, "values": {"band_gap_eV": 0.0, "gap_of_one_spin_eV": 4.41, "sizes_of_the_largest_moments_within_atomic_spheres_μB": {"Mn": 4.29}}, "ground_state": {"method": "r²SCAN+U+rVV10", "program": "dft", "energy_above_hull_meV_per_atom": 89, "band_gap_eV": 0.0, "magnetic_order": "ferromagnetic", "kind_of_order_is_decided_in_this_method": false}, "notes_on_the_results": {"notes": ["It is a half-metal in HSE06: the minority spin has a gap of 4.41 eV, with the Fermi level about 0.8 eV above the gap's lower edge.", "In r²SCAN+U+rVV10 it is a half-metal too.", "The remaining notes are on the crystal's structure and ground state.", "The magnetic order is undecided, since the lowest states are too close to rank with confidence.", "The Mn ions lie on a symmetry axis and, by a rough count from the net moment, may have their d level partly filled. Uniform strains that split it led to no clearly lower state, but no run started from a Jahn–Teller distortion that alternates from ion to ion. So r²SCAN+U+rVV10 could have missed a gap that needs such a distortion, or an order of the orbitals or charges.", "The ground state's Fermi level lies about 0.3 eV below a gap of about 2.6 eV, with 1 hole between them for every 14 atoms.", "The crystal comes out as a metal with its U, which suits insulators: a U favours moments, and an order of charges or orbitals that would open a gap can be missed."]}, "run_times": {"this_property": ["HSE06 single point with band energies (14 atoms, 36 k-points, bands at 4 k-points, spin-polarised): 1.9 min on 16 vCPUs (Intel Xeon).", "HSE06 single point with band energies (14 atoms, 36 k-points, bands at 4 k-points, spin-polarised): 31 s on 32 vCPUs (AMD EPYC).", "PBEsol+U single point, 2 runs (14 atoms, 9 k-points, spin-polarised): 12 s each on 4 vCPUs (Intel Xeon).", "PBEsol+U search for the lowest filling of the orbitals (14 atoms, 9 k-points, spin-polarised, light settings): 12 s on 4 vCPUs (Intel Xeon).", "Together these used 49 vCPU-minutes."]}}